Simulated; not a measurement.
{"material": "amorphous Ti₀.₈Zr₀.₂O₁.₂₂N₀.₅₂ on 4H-SiC", "family": "amorphous insulators on GaN and silicon carbide", "design": {"channel": "4H-SiC", "host": "Ti", "guest": "Zr", "share": 0.2, "nitrogen": 0.3}, "what": "one periodic stack of amorphous Ti₀.₈Zr₀.₂O₁.₂₂N₀.₅₂ and 4H-SiC(0001), with two interfaces", "formula": "Ti29Zr7C120H24N22O51Si120", "method": "Quenched from the melt with the learned potential PET-MAD, and partly relaxed in r²SCAN with the channel's inner planes held. The barriers use this stack's line-up, HSE06 edges for the channel, and dielectric-dependent PBE0 edges for the vibrating glass. The channel is two mirrored halves, whose backs are capped with hydrogen and face each other across a gap.", "check_against_measurements": {"summary": "Barriers for holes were compared with 18 photoemission values from three groups, mostly of simple oxides on GaN. A change of insulator within one group's values was 0.63 eV off, against 1.03 eV for predicting no change, but among the metal oxides alone it was hardly better than predicting no change. Barriers for electrons failed the same check (1.6 eV off, no better than no change), and oxynitrides, the interface's own dipole and the other properties are unchecked.", "properties": {"barrier for holes": {"bar": "missed, with an error in a change of 0.63 eV, where 0.5 was allowed and predicting no change gives 1.03", "least_change_taken_as_resolved": "0.65 eV"}}, "failed": {"barrier for electrons": "an error in a change of 1.63 eV, against a bar of 0.50 and 1.60 for predicting no change"}}, "known_limit": "Against 12 measured cases on GaN and SiC, ten of this method's conduction edges were within about 0.8 eV, as often high as low. MgO's was about 3 eV too low, and that of an oxide of Al and Ti 1.5 eV too high. So a change in the barrier for electrons between insulators was no better than predicting none.", "caveats": ["By our own rule, a cell is partly crystallised if its cations' strongest Bragg peak is over half a perfect crystal's. Glassy ones have 0.15 to 0.4 of it, and some lie between.", "The hybrid's gaps of these glasses can miss those of real films by about 2 eV either way. Silica's is 9.9 eV against a measured 8.9 (Afanas'ev and Stesmans, 2000), and MgO's barriers on GaN are 2.3 eV for holes and 0.1 for electrons, against a measured 1.2 and 2.8 (Supardan and colleagues, 2019)."], "quench_ps": 13.8, "partly_crystallised": false, "strongest_bragg_peak_of_the_cations": 0.398, "barriers_ev": {"electrons": -0.709, "holes": 0.832}, "r2scan_gap_at_one_k_point_ev": 1.702, "largest_force_left_ev_angstrom": 0.094, "structure_from_learned_potential": {"lattice_angstrom": [[9.228, 5.328, 0.0], [-9.228, 5.328, 0.0], [0.0, 0.0, 42.928]], "sites_fractional": [["Si", 0.0011, 0.5057, 0.6401], ["Si", 0.1684, 0.8377, 0.6369], ["Si", 0.0008, 0.0089, 0.6392], ["Si", 0.1697, 0.3383, 0.6382], ["Si", 0.3346, 0.6723, 0.6369], ["Si", 0.3347, 0.1731, 0.6378], ["Si", 0.5028, 0.504, 0.639], ["Si", 0.667, 0.8356, 0.6406], ["Si", 0.4989, 0.0047, 0.6386], ["Si", 0.6694, 0.3391, 0.6394], ["Si", 0.8344, 0.6691, 0.639], ["Si", 0.8311, 0.1673, 0.6385], ["C", 0.1662, 0.6695, 0.6231], ["C", 0.3342, 0.0052, 0.6233], ["C", 0.1677, 0.1707, 0.6234], ["C", 0.3358, 0.5044, 0.6236], ["C", 0.5029, 0.8394, 0.6242], ["C", 0.5023, 0.3374, 0.6239], ["C", 0.6686, 0.6708, 0.6244], ["C", 0.8324, 0.0016, 0.624], ["C", 0.6663, 0.1704, 0.6241], ["C", 0.8351, 0.5034, 0.6238], ["C", 0.0004, 0.8391, 0.625], ["C", 0.0001, 0.3367, 0.6252], ["Si", 0.166, 0.6666, 0.5795], ["Si", 0.3338, 0.001, 0.5795], ["Si", 0.1666, 0.1671, 0.5797], ["Si", 0.3339, 0.5005, 0.5797], ["Si", 0.5011, 0.8348, 0.58], ["Si", 0.5006, 0.3341, 0.5799], ["Si", 0.6669, 0.6674, 0.5802], ["Si", 0.8328, 0.9998, 0.5801], ["Si", 0.6665, 0.1673, 0.58], ["Si", 0.8335, 0.5003, 0.5801], ["Si", 0.9996, 0.8343, 0.5802], ["Si", 0.9998, 0.3341, 0.5804], ["C", 0.1667, 0.5, 0.5652], ["C", 0.3333, 0.8333, 0.5652], ["C", 0.1667, 1.0, 0.5652], ["C", 0.3333, 0.3333, 0.5652], ["C", 0.5, 0.6667, 0.5652], ["C", 0.5, 0.1667, 0.5652], ["C", 0.6667, 0.5, 0.5652], ["C", 0.8333, 0.8333, 0.5652], ["C", 0.6667, 1.0, 0.5652], ["C", 0.8333, 0.3333, 0.5652], ["C", 0.0, 0.6667, 0.5652], ["C", 0.0, 0.1667, 0.5652], ["Si", 0.1667, 0.5, 0.5211], ["Si", 0.3333, 0.8333, 0.5211], ["Si", 0.1667, 1.0, 0.5211], ["Si", 0.3333, 0.3333, 0.5211], ["Si", 0.5, 0.6667, 0.5211], ["Si", 0.5, 0.1667, 0.5211], ["Si", 0.6667, 0.5, 0.5211], ["Si", 0.8333, 0.8333, 0.5211], ["Si", 0.6667, 1.0, 0.5211], ["Si", 0.8333, 0.3333, 0.5211], ["Si", 0.0, 0.6667, 0.5211], ["Si", 0.0, 0.1667, 0.5211], ["C", 0.1667, 0.6667, 0.5064], ["C", 0.3333, 0.0, 0.5064], ["C", 0.1667, 0.1667, 0.5064], ["C", 0.3333, 0.5, 0.5064], ["C", 0.5, 0.8333, 0.5064], ["C", 0.5, 0.3333, 0.5064], ["C", 0.6667, 0.6667, 0.5064], ["C", 0.8333, 0.0, 0.5064], ["C", 0.6667, 0.1667, 0.5064], ["C", 0.8333, 0.5, 0.5064], ["C", 0.0, 0.8333, 0.5064], ["C", 0.0, 0.3333, 0.5064], ["Si", 0.1667, 0.6667, 0.4624], ["Si", 0.3333, 0.0, 0.4624], ["Si", 0.1667, 0.1667, 0.4624], ["Si", 0.3333, 0.5, 0.4624], ["Si", 0.5, 0.8333, 0.4624], ["Si", 0.5, 0.3333, 0.4624], ["Si", 0.6667, 0.6667, 0.4624], ["Si", 0.8333, 0.0, 0.4624], ["Si", 0.6667, 0.1667, 0.4624], ["Si", 0.8333, 0.5, 0.4624], ["Si", 0.0, 0.8333, 0.4624], ["Si", 0.0, 0.3333, 0.4624], ["C", 1.0, 0.5, 0.4479], ["C", 0.1667, 0.8333, 0.4479], ["C", 0.0, 0.0, 0.4479], ["C", 0.1667, 0.3333, 0.4479], ["C", 0.3333, 0.6667, 0.4479], ["C", 0.3333, 0.1667, 0.4479], ["C", 0.5, 0.5, 0.4479], ["C", 0.6667, 0.8333, 0.4479], ["C", 0.5, 1.0, 0.4479], ["C", 0.6667, 0.3333, 0.4479], ["C", 0.8333, 0.6667, 0.4479], ["C", 0.8333, 0.1667, 0.4479], ["Si", 1.0, 0.5, 0.4038], ["Si", 0.1667, 0.8333, 0.4038], ["Si", 0.0, 0.0, 0.4038], ["Si", 0.1667, 0.3333, 0.4038], ["Si", 0.3333, 0.6667, 0.4038], ["Si", 0.3333, 0.1667, 0.4038], ["Si", 0.5, 0.5, 0.4038], ["Si", 0.6667, 0.8333, 0.4038], ["Si", 0.5, 1.0, 0.4038], ["Si", 0.6667, 0.3333, 0.4038], ["Si", 0.8333, 0.6667, 0.4038], ["Si", 0.8333, 0.1667, 0.4038], ["C", 0.1667, 0.6667, 0.3891], ["C", 0.3333, 0.0, 0.3891], ["C", 0.1667, 0.1667, 0.3891], ["C", 0.3333, 0.5, 0.3891], ["C", 0.5, 0.8333, 0.3891], ["C", 0.5, 0.3333, 0.3891], ["C", 0.6667, 0.6667, 0.3891], ["C", 0.8333, 0.0, 0.3891], ["C", 0.6667, 0.1667, 0.3891], ["C", 0.8333, 0.5, 0.3891], ["C", 0.0, 0.8333, 0.3891], ["C", 0.0, 0.3333, 0.3891], ["H", 0.1667, 0.6667, 0.3642], ["H", 0.3333, 0.0, 0.3642], ["H", 0.1667, 0.1667, 0.3642], ["H", 0.3333, 0.5, 0.3642], ["H", 0.5, 0.8333, 0.3642], ["H", 0.5, 0.3333, 0.3642], ["H", 0.6667, 0.6667, 0.3642], ["H", 0.8333, 0.0, 0.3642], ["H", 0.6667, 0.1667, 0.3642], ["H", 0.8333, 0.5, 0.3642], ["H", 0.0, 0.8333, 0.3642], ["H", 0.0, 0.3333, 0.3642], ["Si", 0.9993, 0.5011, 0.999], ["Si", 0.1693, 0.8375, 0.9992], ["Si", 0.0004, 0.001, 0.9999], ["Si", 0.167, 0.3361, 0.0007], ["Si", 0.334, 0.6662, 0.9999], ["Si", 0.3336, 0.1692, 0.0007], ["Si", 0.4997, 0.5014, 0.0006], ["Si", 0.6649, 0.8316, 0.9996], ["Si", 0.5005, 0.0033, 0.9984], ["Si", 0.6719, 0.3377, 0.999], ["Si", 0.8344, 0.6726, 0.9996], ["Si", 0.8327, 0.166, 0.9991], ["C", 0.1668, 0.6678, 0.0133], ["C", 0.3342, 0.0019, 0.0145], ["C", 0.166, 0.1683, 0.0145], ["C", 0.3334, 0.5009, 0.0153], ["C", 0.4993, 0.8348, 0.0138], ["C", 0.5034, 0.3357, 0.0141], ["C", 0.6669, 0.6677, 0.0149], ["C", 0.8322, 0.9995, 0.0141], ["C", 0.6684, 0.1694, 0.014], ["C", 0.8355, 0.5047, 0.0134], ["C", 0.0024, 0.836, 0.0144], ["C", 0.998, 0.334, 0.0143], ["Si", 0.1667, 0.6668, 0.0581], ["Si", 0.3335, 0.0001, 0.0584], ["Si", 0.1664, 0.1668, 0.0586], ["Si", 0.3335, 0.5003, 0.0589], ["Si", 0.4999, 0.8336, 0.0582], ["Si", 0.501, 0.3337, 0.0584], ["Si", 0.6668, 0.667, 0.0587], ["Si", 0.8329, 0.9999, 0.0583], ["Si", 0.667, 0.1671, 0.0582], ["Si", 0.8336, 0.5006, 0.0582], ["Si", 0.0005, 0.8339, 0.0585], ["Si", 0.9992, 0.3334, 0.0584], ["C", 0.1667, 0.5, 0.0732], ["C", 0.3333, 0.8333, 0.0732], ["C", 0.1667, 1.0, 0.0732], ["C", 0.3333, 0.3333, 0.0732], ["C", 0.5, 0.6667, 0.0732], ["C", 0.5, 0.1667, 0.0732], ["C", 0.6667, 0.5, 0.0732], ["C", 0.8333, 0.8333, 0.0732], ["C", 0.6667, 1.0, 0.0732], ["C", 0.8333, 0.3333, 0.0732], ["C", 0.0, 0.6667, 0.0732], ["C", 0.0, 0.1667, 0.0732], ["Si", 0.1667, 0.5, 0.1173], ["Si", 0.3333, 0.8333, 0.1173], ["Si", 0.1667, 1.0, 0.1173], ["Si", 0.3333, 0.3333, 0.1173], ["Si", 0.5, 0.6667, 0.1173], ["Si", 0.5, 0.1667, 0.1173], ["Si", 0.6667, 0.5, 0.1173], ["Si", 0.8333, 0.8333, 0.1173], ["Si", 0.6667, 1.0, 0.1173], ["Si", 0.8333, 0.3333, 0.1173], ["Si", 0.0, 0.6667, 0.1173], ["Si", 0.0, 0.1667, 0.1173], ["C", 0.1667, 0.6667, 0.132], ["C", 0.3333, 0.0, 0.132], ["C", 0.1667, 0.1667, 0.132], ["C", 0.3333, 0.5, 0.132], ["C", 0.5, 0.8333, 0.132], ["C", 0.5, 0.3333, 0.132], ["C", 0.6667, 0.6667, 0.132], ["C", 0.8333, 0.0, 0.132], ["C", 0.6667, 0.1667, 0.132], ["C", 0.8333, 0.5, 0.132], ["C", 0.0, 0.8333, 0.132], ["C", 0.0, 0.3333, 0.132], ["Si", 0.1667, 0.6667, 0.176], ["Si", 0.3333, 0.0, 0.176], ["Si", 0.1667, 0.1667, 0.176], ["Si", 0.3333, 0.5, 0.176], ["Si", 0.5, 0.8333, 0.176], ["Si", 0.5, 0.3333, 0.176], ["Si", 0.6667, 0.6667, 0.176], ["Si", 0.8333, 0.0, 0.176], ["Si", 0.6667, 0.1667, 0.176], ["Si", 0.8333, 0.5, 0.176], ["Si", 0.0, 0.8333, 0.176], ["Si", 0.0, 0.3333, 0.176], ["C", 1.0, 0.5, 0.1905], ["C", 0.1667, 0.8333, 0.1905], ["C", 0.0, 0.0, 0.1905], ["C", 0.1667, 0.3333, 0.1905], ["C", 0.3333, 0.6667, 0.1905], ["C", 0.3333, 0.1667, 0.1905], ["C", 0.5, 0.5, 0.1905], ["C", 0.6667, 0.8333, 0.1905], ["C", 0.5, 1.0, 0.1905], ["C", 0.6667, 0.3333, 0.1905], ["C", 0.8333, 0.6667, 0.1905], ["C", 0.8333, 0.1667, 0.1905], ["Si", 1.0, 0.5, 0.2346], ["Si", 0.1667, 0.8333, 0.2346], ["Si", 0.0, 0.0, 0.2346], ["Si", 0.1667, 0.3333, 0.2346], ["Si", 0.3333, 0.6667, 0.2346], ["Si", 0.3333, 0.1667, 0.2346], ["Si", 0.5, 0.5, 0.2346], ["Si", 0.6667, 0.8333, 0.2346], ["Si", 0.5, 1.0, 0.2346], ["Si", 0.6667, 0.3333, 0.2346], ["Si", 0.8333, 0.6667, 0.2346], ["Si", 0.8333, 0.1667, 0.2346], ["C", 0.1667, 0.6667, 0.2493], ["C", 0.3333, 0.0, 0.2493], ["C", 0.1667, 0.1667, 0.2493], ["C", 0.3333, 0.5, 0.2493], ["C", 0.5, 0.8333, 0.2493], ["C", 0.5, 0.3333, 0.2493], ["C", 0.6667, 0.6667, 0.2493], ["C", 0.8333, 0.0, 0.2493], ["C", 0.6667, 0.1667, 0.2493], ["C", 0.8333, 0.5, 0.2493], ["C", 0.0, 0.8333, 0.2493], ["C", 0.0, 0.3333, 0.2493], ["H", 0.1667, 0.6667, 0.2742], ["H", 0.3333, 0.0, 0.2742], ["H", 0.1667, 0.1667, 0.2742], ["H", 0.3333, 0.5, 0.2742], ["H", 0.5, 0.8333, 0.2742], ["H", 0.5, 0.3333, 0.2742], ["H", 0.6667, 0.6667, 0.2742], ["H", 0.8333, 0.0, 0.2742], ["H", 0.6667, 0.1667, 0.2742], ["H", 0.8333, 0.5, 0.2742], ["H", 0.0, 0.8333, 0.2742], ["H", 0.0, 0.3333, 0.2742], ["O", 0.1904, 0.0508, 0.725], ["Ti", 0.4376, 0.6853, 0.8208], ["O", 0.8317, 0.2611, 0.8472], ["O", 0.684, 0.3434, 0.96], ["O", 0.384, 0.5368, 0.7913], ["N", 0.6647, 0.8304, 0.6812], ["Ti", 0.8257, 0.9689, 0.704], ["O", 0.9116, 0.7465, 0.7893], ["O", 0.2016, 0.7118, 0.9045], ["N", 0.6274, 0.3909, 0.8451], ["Ti", 0.0927, 0.5474, 0.8163], ["O", 0.8398, 0.6593, 0.677], ["N", 0.2616, 0.5781, 0.7337], ["Ti", 0.3455, 0.7722, 0.7585], ["O", 0.0498, 0.6449, 0.8454], ["O", 0.9981, 0.002, 0.9615], ["N", 0.9568, 0.9996, 0.8052], ["O", 0.0869, 0.2292, 0.8403], ["O", 0.8234, 0.3405, 0.7348], ["Ti", 0.3373, 0.6956, 0.8824], ["Zr", 0.4729, 0.6526, 0.7056], ["O", 0.5306, 0.7916, 0.7433], ["Zr", 0.3413, 0.9418, 0.8173], ["Ti", 0.8986, 0.2482, 0.7582], ["Ti", 0.238, 0.4216, 0.761], ["N", 0.0048, 0.5243, 0.6804], ["O", 0.6266, 0.8121, 0.8028], ["Ti", 0.2265, 0.3592, 0.8681], ["O", 0.2268, 0.5317, 0.847], ["O", 0.1759, 0.8453, 0.9609], ["O", 0.4901, 0.0178, 0.6774], ["O", 0.6836, 0.1896, 0.9112], ["N", 0.7616, 0.0679, 0.735], ["Ti", 0.8369, 0.3672, 0.925], ["N", 0.3508, 0.3462, 0.7311], ["N", 0.7837, 0.6723, 0.8529], ["O", 0.0674, 0.2453, 0.7369], ["O", 0.3292, 0.6478, 0.9612], ["Ti", 0.845, 0.5258, 0.7032], ["O", 0.6577, 0.6554, 0.9103], ["O", 0.3115, 0.523, 0.9048], ["N", 0.5091, 0.5044, 0.6788], ["O", 0.3399, 0.1767, 0.9629], ["Ti", 0.5894, 0.5207, 0.8718], ["Ti", 0.1817, 0.2198, 0.7075], ["O", 0.0054, 0.8427, 0.9103], ["Ti", 0.3135, 0.9952, 0.7033], ["O", 0.5126, 0.3336, 0.9001], ["Ti", 0.8351, 0.8084, 0.9298], ["Ti", 0.3575, 0.1795, 0.7624], ["O", 0.6522, 0.5748, 0.7942], ["O", 0.8932, 0.8899, 0.7324], ["O", 0.4989, 0.8041, 0.9076], ["Zr", 0.0471, 0.8607, 0.753], ["Ti", 0.7963, 0.8121, 0.8211], ["O", 0.4952, 0.512, 0.9626], ["Ti", 0.1522, 0.1042, 0.8151], ["Ti", 0.5213, 0.3727, 0.7055], ["N", 0.1575, 0.3444, 0.9608], ["Ti", 0.7052, 0.2637, 0.8203], ["N", 0.4779, 0.9579, 0.78], ["Ti", 0.8848, 0.1179, 0.8304], ["Ti", 0.1824, 0.8674, 0.9191], ["O", 0.9506, 0.6413, 0.7389], ["Ti", 0.5127, 0.656, 0.9365], ["Zr", 0.4909, 0.1856, 0.9348], ["O", 0.3326, 0.1769, 0.6765], ["O", 0.8367, 0.9829, 0.9139], ["O", 0.8403, 0.4832, 0.8958], ["N", 0.6538, 0.8175, 0.9591], ["O", 0.2705, 0.2687, 0.7886], ["O", 0.5105, 0.635, 0.8527], ["O", 0.3424, 0.0369, 0.9031], ["N", 0.3348, 0.6789, 0.6766], ["N", 0.5225, 0.2739, 0.7869], ["Ti", 0.438, 0.21, 0.8642], ["O", 0.1694, 0.2217, 0.8985], ["O", 0.6735, 0.4877, 0.732], ["Zr", 0.6501, 0.9938, 0.9298], ["O", 0.9993, 0.497, 0.9598], ["O", 0.8342, 0.1596, 0.9603], ["N", 0.5109, 0.0174, 0.9589], ["O", 0.812, 0.1494, 0.6765], ["Zr", 0.0188, 0.1629, 0.9305], ["Ti", 0.1627, 0.4901, 0.9383], ["N", 0.2212, 0.0014, 0.7849], ["N", 0.7797, 0.1474, 0.7937], ["O", 0.7858, 0.949, 0.8494], ["O", 0.1785, 0.3341, 0.676], ["O", 0.5188, 0.1123, 0.84], ["N", 0.3829, 0.3533, 0.85], ["O", 0.4762, 0.1595, 0.7259], ["O", 0.3995, 0.8147, 0.8475], ["O", 0.2533, 0.0534, 0.8447], ["O", 0.0721, 0.3948, 0.7837], ["Ti", 0.1816, 0.6556, 0.7017], ["O", 0.0003, 0.3467, 0.9129], ["Zr", 0.67, 0.1692, 0.7072], ["Ti", 0.8509, 0.5448, 0.8518], ["Ti", 0.7965, 0.5554, 0.7745], ["N", 0.2478, 0.8356, 0.7311], ["N", 0.8569, 0.4656, 0.8048], ["O", 0.1837, 0.8439, 0.6751], ["O", 0.8379, 0.6932, 0.9617], ["Ti", 0.4903, 0.4071, 0.8075], ["Ti", 0.645, 0.9569, 0.7726], ["N", 0.6772, 0.3465, 0.68], ["O", 0.9989, 0.0329, 0.6775], ["N", 0.2423, 0.7091, 0.7968]]}, "structure_after_r2scan": {"lattice_angstrom": [[9.228, 5.328, 0.0], [-9.228, 5.328, 0.0], [0.0, 0.0, 42.928]], "sites_fractional": [["Si", 0.9995, 0.5012, 0.6398], ["Si", 0.1669, 0.8329, 0.6369], ["Si", 0.9995, 0.0045, 0.639], ["Si", 0.1681, 0.3335, 0.6383], ["Si", 0.333, 0.6676, 0.6369], ["Si", 0.3323, 0.1678, 0.638], ["Si", 0.501, 0.4991, 0.639], ["Si", 0.6657, 0.8314, 0.6402], ["Si", 0.4972, 0.0001, 0.6385], ["Si", 0.6679, 0.3345, 0.6395], ["Si", 0.8329, 0.6651, 0.6389], ["Si", 0.83, 0.1629, 0.6386], ["C", 0.1651, 0.6657, 0.6231], ["C", 0.3326, 0.0011, 0.6234], ["C", 0.1663, 0.1668, 0.6235], ["C", 0.3342, 0.5002, 0.6237], ["C", 0.5012, 0.8354, 0.6242], ["C", 0.5004, 0.3327, 0.6241], ["C", 0.6671, 0.6666, 0.6244], ["C", 0.8316, 0.9982, 0.6241], ["C", 0.6653, 0.1665, 0.6243], ["C", 0.8335, 0.4997, 0.6238], ["C", 0.9992, 0.8352, 0.6251], ["C", 0.9989, 0.3326, 0.6254], ["Si", 0.1659, 0.6659, 0.5795], ["Si", 0.3335, 0.0004, 0.5796], ["Si", 0.1664, 0.1664, 0.5797], ["Si", 0.3336, 0.4998, 0.5798], ["Si", 0.5008, 0.8341, 0.58], ["Si", 0.5003, 0.3333, 0.58], ["Si", 0.6667, 0.6667, 0.5802], ["Si", 0.8327, 0.9992, 0.58], ["Si", 0.6663, 0.1667, 0.58], ["Si", 0.8332, 0.4996, 0.58], ["Si", 0.9995, 0.8337, 0.5802], ["Si", 0.9996, 0.3333, 0.5804], ["C", 0.1667, 0.5, 0.5652], ["C", 0.3333, 0.8333, 0.5652], ["C", 0.1667, 1.0, 0.5652], ["C", 0.3333, 0.3333, 0.5652], ["C", 0.5, 0.6667, 0.5652], ["C", 0.5, 0.1667, 0.5652], ["C", 0.6667, 0.5, 0.5652], ["C", 0.8333, 0.8333, 0.5652], ["C", 0.6667, 1.0, 0.5652], ["C", 0.8333, 0.3333, 0.5652], ["C", 0.0, 0.6667, 0.5652], ["C", 0.0, 0.1667, 0.5652], ["Si", 0.1667, 0.5, 0.5211], ["Si", 0.3333, 0.8333, 0.5211], ["Si", 0.1667, 1.0, 0.5211], ["Si", 0.3333, 0.3333, 0.5211], ["Si", 0.5, 0.6667, 0.5211], ["Si", 0.5, 0.1667, 0.5211], ["Si", 0.6667, 0.5, 0.5211], ["Si", 0.8333, 0.8333, 0.5211], ["Si", 0.6667, 1.0, 0.5211], ["Si", 0.8333, 0.3333, 0.5211], ["Si", 0.0, 0.6667, 0.5211], ["Si", 0.0, 0.1667, 0.5211], ["C", 0.1667, 0.6667, 0.5064], ["C", 0.3333, 0.0, 0.5064], ["C", 0.1667, 0.1667, 0.5064], ["C", 0.3333, 0.5, 0.5064], ["C", 0.5, 0.8333, 0.5064], ["C", 0.5, 0.3333, 0.5064], ["C", 0.6667, 0.6667, 0.5064], ["C", 0.8333, 0.0, 0.5064], ["C", 0.6667, 0.1667, 0.5064], ["C", 0.8333, 0.5, 0.5064], ["C", 0.0, 0.8333, 0.5064], ["C", 0.0, 0.3333, 0.5064], ["Si", 0.1667, 0.6667, 0.4624], ["Si", 0.3333, 0.0, 0.4624], ["Si", 0.1667, 0.1667, 0.4624], ["Si", 0.3333, 0.5, 0.4624], ["Si", 0.5, 0.8333, 0.4624], ["Si", 0.5, 0.3333, 0.4624], ["Si", 0.6667, 0.6667, 0.4624], ["Si", 0.8333, 0.0, 0.4624], ["Si", 0.6667, 0.1667, 0.4624], ["Si", 0.8333, 0.5, 0.4624], ["Si", 0.0, 0.8333, 0.4624], ["Si", 0.0, 0.3333, 0.4624], ["C", 1.0, 0.5, 0.4479], ["C", 0.1667, 0.8333, 0.4479], ["C", 0.0, 0.0, 0.4479], ["C", 0.1667, 0.3333, 0.4479], ["C", 0.3333, 0.6667, 0.4479], ["C", 0.3333, 0.1667, 0.4479], ["C", 0.5, 0.5, 0.4479], ["C", 0.6667, 0.8333, 0.4479], ["C", 0.5, 1.0, 0.4479], ["C", 0.6667, 0.3333, 0.4479], ["C", 0.8333, 0.6667, 0.4479], ["C", 0.8333, 0.1667, 0.4479], ["Si", 1.0, 0.5, 0.4038], ["Si", 0.1667, 0.8333, 0.4038], ["Si", 0.0, 0.0, 0.4038], ["Si", 0.1667, 0.3333, 0.4038], ["Si", 0.3333, 0.6667, 0.4038], ["Si", 0.3333, 0.1667, 0.4038], ["Si", 0.5, 0.5, 0.4038], ["Si", 0.6667, 0.8333, 0.4038], ["Si", 0.5, 1.0, 0.4038], ["Si", 0.6667, 0.3333, 0.4038], ["Si", 0.8333, 0.6667, 0.4038], ["Si", 0.8333, 0.1667, 0.4038], ["C", 0.1667, 0.6667, 0.3891], ["C", 0.3333, 0.0, 0.3891], ["C", 0.1667, 0.1667, 0.3891], ["C", 0.3333, 0.5, 0.3891], ["C", 0.5, 0.8333, 0.3891], ["C", 0.5, 0.3333, 0.3891], ["C", 0.6667, 0.6667, 0.3891], ["C", 0.8333, 0.0, 0.3891], ["C", 0.6667, 0.1667, 0.3891], ["C", 0.8333, 0.5, 0.3891], ["C", 0.0, 0.8333, 0.3891], ["C", 0.0, 0.3333, 0.3891], ["H", 0.1667, 0.6667, 0.3642], ["H", 0.3333, 0.0, 0.3642], ["H", 0.1667, 0.1667, 0.3642], ["H", 0.3333, 0.5, 0.3642], ["H", 0.5, 0.8333, 0.3642], ["H", 0.5, 0.3333, 0.3642], ["H", 0.6667, 0.6667, 0.3642], ["H", 0.8333, 0.0, 0.3642], ["H", 0.6667, 0.1667, 0.3642], ["H", 0.8333, 0.5, 0.3642], ["H", 0.0, 0.8333, 0.3642], ["H", 0.0, 0.3333, 0.3642], ["Si", 0.999, 0.4988, 0.9992], ["Si", 0.1686, 0.8352, 0.9993], ["Si", 0.9995, 0.9983, 0.0002], ["Si", 0.1664, 0.3334, 0.0009], ["Si", 0.3331, 0.6636, 0.9999], ["Si", 0.3331, 0.1668, 0.0009], ["Si", 0.4992, 0.499, 0.0009], ["Si", 0.664, 0.8287, 0.9995], ["Si", 0.5, 0.0009, 0.9986], ["Si", 0.6712, 0.3353, 0.9993], ["Si", 0.8339, 0.6702, 0.9996], ["Si", 0.8322, 0.1637, 0.9993], ["C", 0.1665, 0.666, 0.0133], ["C", 0.3335, 0.9998, 0.0146], ["C", 0.1658, 0.166, 0.0146], ["C", 0.3331, 0.4989, 0.0155], ["C", 0.4986, 0.8324, 0.0137], ["C", 0.5027, 0.3336, 0.0142], ["C", 0.6665, 0.6654, 0.015], ["C", 0.8317, 0.9973, 0.0141], ["C", 0.668, 0.1673, 0.0141], ["C", 0.8351, 0.5026, 0.0135], ["C", 0.0018, 0.8337, 0.0144], ["C", 0.9977, 0.3321, 0.0144], ["Si", 0.1666, 0.6665, 0.0581], ["Si", 0.3334, 0.9996, 0.0584], ["Si", 0.1663, 0.1663, 0.0587], ["Si", 0.3332, 0.4998, 0.0589], ["Si", 0.4997, 0.8331, 0.0581], ["Si", 0.5009, 0.3334, 0.0585], ["Si", 0.6667, 0.6666, 0.0587], ["Si", 0.8326, 0.9993, 0.0583], ["Si", 0.6669, 0.1667, 0.0582], ["Si", 0.8336, 0.5004, 0.0582], ["Si", 0.0005, 0.8335, 0.0585], ["Si", 0.9991, 0.3329, 0.0585], ["C", 0.1667, 0.5, 0.0732], ["C", 0.3333, 0.8333, 0.0732], ["C", 0.1667, 1.0, 0.0732], ["C", 0.3333, 0.3333, 0.0732], ["C", 0.5, 0.6667, 0.0732], ["C", 0.5, 0.1667, 0.0732], ["C", 0.6667, 0.5, 0.0732], ["C", 0.8333, 0.8333, 0.0732], ["C", 0.6667, 1.0, 0.0732], ["C", 0.8333, 0.3333, 0.0732], ["C", 0.0, 0.6667, 0.0732], ["C", 0.0, 0.1667, 0.0732], ["Si", 0.1667, 0.5, 0.1173], ["Si", 0.3333, 0.8333, 0.1173], ["Si", 0.1667, 1.0, 0.1173], ["Si", 0.3333, 0.3333, 0.1173], ["Si", 0.5, 0.6667, 0.1173], ["Si", 0.5, 0.1667, 0.1173], ["Si", 0.6667, 0.5, 0.1173], ["Si", 0.8333, 0.8333, 0.1173], ["Si", 0.6667, 1.0, 0.1173], ["Si", 0.8333, 0.3333, 0.1173], ["Si", 0.0, 0.6667, 0.1173], ["Si", 0.0, 0.1667, 0.1173], ["C", 0.1667, 0.6667, 0.132], ["C", 0.3333, 0.0, 0.132], ["C", 0.1667, 0.1667, 0.132], ["C", 0.3333, 0.5, 0.132], ["C", 0.5, 0.8333, 0.132], ["C", 0.5, 0.3333, 0.132], ["C", 0.6667, 0.6667, 0.132], ["C", 0.8333, 0.0, 0.132], ["C", 0.6667, 0.1667, 0.132], ["C", 0.8333, 0.5, 0.132], ["C", 0.0, 0.8333, 0.132], ["C", 0.0, 0.3333, 0.132], ["Si", 0.1667, 0.6667, 0.176], ["Si", 0.3333, 0.0, 0.176], ["Si", 0.1667, 0.1667, 0.176], ["Si", 0.3333, 0.5, 0.176], ["Si", 0.5, 0.8333, 0.176], ["Si", 0.5, 0.3333, 0.176], ["Si", 0.6667, 0.6667, 0.176], ["Si", 0.8333, 0.0, 0.176], ["Si", 0.6667, 0.1667, 0.176], ["Si", 0.8333, 0.5, 0.176], ["Si", 0.0, 0.8333, 0.176], ["Si", 0.0, 0.3333, 0.176], ["C", 1.0, 0.5, 0.1905], ["C", 0.1667, 0.8333, 0.1905], ["C", 0.0, 0.0, 0.1905], ["C", 0.1667, 0.3333, 0.1905], ["C", 0.3333, 0.6667, 0.1905], ["C", 0.3333, 0.1667, 0.1905], ["C", 0.5, 0.5, 0.1905], ["C", 0.6667, 0.8333, 0.1905], ["C", 0.5, 1.0, 0.1905], ["C", 0.6667, 0.3333, 0.1905], ["C", 0.8333, 0.6667, 0.1905], ["C", 0.8333, 0.1667, 0.1905], ["Si", 1.0, 0.5, 0.2346], ["Si", 0.1667, 0.8333, 0.2346], ["Si", 0.0, 0.0, 0.2346], ["Si", 0.1667, 0.3333, 0.2346], ["Si", 0.3333, 0.6667, 0.2346], ["Si", 0.3333, 0.1667, 0.2346], ["Si", 0.5, 0.5, 0.2346], ["Si", 0.6667, 0.8333, 0.2346], ["Si", 0.5, 1.0, 0.2346], ["Si", 0.6667, 0.3333, 0.2346], ["Si", 0.8333, 0.6667, 0.2346], ["Si", 0.8333, 0.1667, 0.2346], ["C", 0.1667, 0.6667, 0.2493], ["C", 0.3333, 0.0, 0.2493], ["C", 0.1667, 0.1667, 0.2493], ["C", 0.3333, 0.5, 0.2493], ["C", 0.5, 0.8333, 0.2493], ["C", 0.5, 0.3333, 0.2493], ["C", 0.6667, 0.6667, 0.2493], ["C", 0.8333, 0.0, 0.2493], ["C", 0.6667, 0.1667, 0.2493], ["C", 0.8333, 0.5, 0.2493], ["C", 0.0, 0.8333, 0.2493], ["C", 0.0, 0.3333, 0.2493], ["H", 0.1667, 0.6667, 0.2742], ["H", 0.3333, 0.0, 0.2742], ["H", 0.1667, 0.1667, 0.2742], ["H", 0.3333, 0.5, 0.2742], ["H", 0.5, 0.8333, 0.2742], ["H", 0.5, 0.3333, 0.2742], ["H", 0.6667, 0.6667, 0.2742], ["H", 0.8333, 0.0, 0.2742], ["H", 0.6667, 0.1667, 0.2742], ["H", 0.8333, 0.5, 0.2742], ["H", 0.0, 0.8333, 0.2742], ["H", 0.0, 0.3333, 0.2742], ["O", 0.1838, 0.0338, 0.725], ["Ti", 0.4346, 0.666, 0.82], ["O", 0.8272, 0.2322, 0.8483], ["O", 0.6825, 0.339, 0.9603], ["O", 0.3802, 0.513, 0.7912], ["N", 0.6625, 0.8238, 0.681], ["Ti", 0.8241, 0.9592, 0.7039], ["O", 0.9068, 0.7237, 0.7893], ["O", 0.1999, 0.7076, 0.9043], ["N", 0.6221, 0.3752, 0.8455], ["Ti", 0.0921, 0.5288, 0.8161], ["O", 0.8355, 0.653, 0.6772], ["N", 0.258, 0.5627, 0.7338], ["Ti", 0.3413, 0.7551, 0.758], ["O", 0.0469, 0.6279, 0.8444], ["O", 0.9959, 0.9977, 0.9618], ["N", 0.9518, 0.973, 0.8047], ["O", 0.0817, 0.2039, 0.8404], ["O", 0.8188, 0.3267, 0.7359], ["Ti", 0.3343, 0.6859, 0.883], ["Zr", 0.4737, 0.6461, 0.7046], ["O", 0.5271, 0.7771, 0.7432], ["Zr", 0.3393, 0.9241, 0.8176], ["Ti", 0.8954, 0.2324, 0.7576], ["Ti", 0.2325, 0.4032, 0.7601], ["N", 0.0009, 0.5162, 0.6804], ["O", 0.6175, 0.7895, 0.8018], ["Ti", 0.2201, 0.341, 0.8672], ["O", 0.2183, 0.5111, 0.8468], ["O", 0.1748, 0.8414, 0.9608], ["O", 0.4875, 0.0092, 0.6774], ["O", 0.6822, 0.1844, 0.9117], ["N", 0.7557, 0.0535, 0.7348], ["Ti", 0.8364, 0.3604, 0.9258], ["N", 0.3444, 0.3274, 0.7314], ["N", 0.7855, 0.6585, 0.8538], ["O", 0.0609, 0.2278, 0.7362], ["O", 0.3272, 0.6428, 0.9612], ["Ti", 0.8409, 0.5189, 0.7025], ["O", 0.6558, 0.6496, 0.9104], ["O", 0.31, 0.5161, 0.9049], ["N", 0.5059, 0.4955, 0.6792], ["O", 0.3404, 0.1727, 0.9631], ["Ti", 0.5859, 0.5034, 0.8722], ["Ti", 0.178, 0.2051, 0.7064], ["O", 0.0047, 0.8389, 0.9103], ["Ti", 0.3091, 0.9806, 0.7034], ["O", 0.511, 0.3263, 0.8998], ["Ti", 0.8318, 0.8019, 0.9298], ["Ti", 0.3509, 0.163, 0.7622], ["O", 0.6531, 0.5619, 0.7959], ["O", 0.8845, 0.8739, 0.7323], ["O", 0.4955, 0.798, 0.9075], ["Zr", 0.0386, 0.8447, 0.753], ["Ti", 0.7857, 0.7794, 0.8201], ["O", 0.4945, 0.5072, 0.9628], ["Ti", 0.1478, 0.0805, 0.8145], ["Ti", 0.5174, 0.3615, 0.7054], ["N", 0.1571, 0.3387, 0.9609], ["Ti", 0.7088, 0.2396, 0.8209], ["N", 0.4749, 0.9416, 0.78], ["Ti", 0.8808, 0.0893, 0.83], ["Ti", 0.1809, 0.8628, 0.9191], ["O", 0.9452, 0.6259, 0.7389], ["Ti", 0.5101, 0.6484, 0.9366], ["Zr", 0.4904, 0.1809, 0.9353], ["O", 0.3288, 0.168, 0.6768], ["O", 0.834, 0.9776, 0.9138], ["O", 0.839, 0.4745, 0.8959], ["N", 0.6516, 0.8131, 0.9588], ["O", 0.2579, 0.244, 0.7881], ["O", 0.5058, 0.6125, 0.8522], ["O", 0.3428, 0.0321, 0.9031], ["N", 0.3333, 0.6714, 0.6768], ["N", 0.5162, 0.2627, 0.7861], ["Ti", 0.436, 0.1942, 0.8642], ["O", 0.1663, 0.2135, 0.8992], ["O", 0.6673, 0.4737, 0.7323], ["Zr", 0.6475, 0.987, 0.9299], ["O", 0.0001, 0.4932, 0.9601], ["O", 0.8326, 0.1554, 0.9605], ["N", 0.5098, 0.0132, 0.959], ["O", 0.81, 0.1422, 0.6767], ["Zr", 0.0153, 0.1565, 0.9312], ["Ti", 0.1621, 0.4831, 0.9385], ["N", 0.2183, 0.9815, 0.7847], ["N", 0.7787, 0.1279, 0.7939], ["O", 0.7767, 0.9206, 0.8483], ["O", 0.1769, 0.3265, 0.6763], ["O", 0.5179, 0.0974, 0.84], ["N", 0.3756, 0.3317, 0.8497], ["O", 0.4717, 0.1448, 0.7259], ["O", 0.3972, 0.7965, 0.8469], ["O", 0.2522, 0.0347, 0.8446], ["O", 0.0674, 0.377, 0.7833], ["Ti", 0.1787, 0.6424, 0.7016], ["O", 0.999, 0.3412, 0.9133], ["Zr", 0.6671, 0.159, 0.707], ["Ti", 0.8496, 0.5294, 0.8519], ["Ti", 0.7907, 0.532, 0.7746], ["N", 0.2458, 0.8207, 0.7309], ["N", 0.8503, 0.4428, 0.8055], ["O", 0.1813, 0.8336, 0.6751], ["O", 0.8364, 0.6884, 0.9617], ["Ti", 0.4855, 0.3922, 0.8078], ["Ti", 0.6406, 0.9397, 0.7722], ["N", 0.6741, 0.3383, 0.6804], ["O", 0.9978, 0.0261, 0.6776], ["N", 0.244, 0.6897, 0.7969]]}, "definitions": "The barrier for holes is the channel's valence edge less the insulator's, and that for electrons is the insulator's conduction edge less the channel's. By our own rule, the glass's valence edge passes over one filled level for every 20 anions, which in oxides usually puts it 0.2 to 0.7 eV under the highest, and with nitrogen can put it further. Its conduction edge passes over up to as many empty levels that are spread over fewer than ten atoms.", "run_times": ["r²SCAN and HSE06 on the channel's crystal (8 atoms): 8 s on 16 vCPUs (Intel Xeon).", "melt, quench and vibrations of the glass with PET-MAD, 6 runs (107 atoms): 1,417 to 2,162 s each on 4 vCPUs (AMD EPYC).", "r²SCAN relaxation of the glass in the DFT code, 6 runs (107 atoms): 285 to 845 s each on 16 vCPUs (Intel Xeon).", "levels of the glass in the DFT code, once with HSE06 and twice with dielectric-dependent PBE0, 6 runs (107 atoms): 449 to 634 s each on 16 vCPUs (Intel Xeon).", "melt and quench of the insulator on the channel with PET-MAD, 10 runs (277 atoms): 744 to 2,026 s each on 16 vCPUs (AMD EPYC).", "r²SCAN relaxation of the stack in the DFT code, 10 runs (373 atoms): 238 to 702 s each on 16 vCPUs (Intel Xeon)."]}